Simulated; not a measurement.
{"reaction": "[Pb(H₂O)₆]²⁺ + NH₃ ⇌ [Pb(NH₃)(H₂O)₅]²⁺ + H₂O", "what": "Binding of NH₃, to give Pb(II) with 1 × ammonia, at a net charge of +2", "ligand": {"name": "ammonia", "as_a_neutral_molecule": "NH₃", "SMILES_without_its_movable_protons,_and_with_its_donors_numbered": "[NH3:1]"}, "about": "An equilibrium in water at 25 °C and infinite dilution, of the sort that decides what wet etches, cleans and polishes dissolve and keep in solution. A complex here has one central atom, and is given in its lowest form found, with whatever number of bound waters that has. Ions and ligands are crossed to fill series, so many of these species would really precipitate, polymerise or react further, or form too slowly to be seen, and none of that is considered.", "series": ["Binding of NH₃, to give M(II) with 1 × ammonia, at a net charge of +2", "Binding of L, with a charge of 0, to give Pb(II) with 1 × L, at a net charge of +2", "Binding of NH₃, to give Pb(II) with n × ammonia, at a net charge of +2"], "method": {"solvent": "There are two models of the water, both inside a continuum. The fuller one gives each solute 12 explicit outer waters, beyond any that are bound to its centre. The other has no outer waters. The continuum has no hydrogen bonds, and hydrates small or highly charged ions too weakly, so without outer waters a reaction that neutralises charge is often too favourable by many powers of ten.", "structures": "The learned potential OrbMol-v2, with a cheap continuum and corrections from DFT, searched the number of bound waters, the donors, the protons' places, the shape and the conformation. The lowest forms were then relaxed in B3LYP-D4 by PySCF, in C-PCM water with SMD's radii, with def2-SVP on H to F, def2-TZVP on heavier atoms (less the main groups' f functions), and diffuse functions on N, chalcogens and halogens. They were ranked by their free energy in ωB97M-V, the main method, less 8 kJ/mol for each bound water, which is our estimate of its gain from outer waters. The lowest was given outer waters, as were any close second and any likely form with one or two more bound waters, which may last only among outer ones. The lowest of those was then taken, by that method and the potential's vibrations, or by DFT's own where those were in doubt. It's used in every method. The model with no outer waters uses the form from which that cluster was begun, which needn't be its own lowest. Except under its clusters, a species is described below as it is with no outer waters.", "outer_waters": "The learned potential searched about 250 arrangements of the outer waters on that form, and B3LYP-D4 relaxed the whole of the likeliest cluster in which the solute keeps its protons and ligands. Its vibrations are from one-sided differences of DFT's forces, less the potential's estimate of their anharmonic error. A solute X has the chemical potential of X(H₂O)₁₂, less that of (H₂O)₁₂ at a twelfth of the liquid's concentration. One minimum so stands for the liquid's many arrangements. Bound waters may come off as it relaxes, which leaves more than 12 outer ones, and those further ones are subtracted at water's own chemical potential. The solute's conformation isn't searched again among the waters, so it may keep an inner hydrogen bond that they would really open. A free ligand, or an ion with only water's ligands, usually has the mean of two or three independent searches. Any CCSD(T) value with outer waters is ωB97M-V's, plus what CCSD(T) changes in the reaction without them, in which each proton is for this counted as H₃O⁺ less H₂O. There is none if a species has another form among the waters.", "free_energies": "All methods share the terms for nuclear motion: a rigid rotor with B3LYP-D4's unscaled harmonic vibrations, from differences of its forces, with Grimme's free-rotor entropy for modes under about 100 cm⁻¹. Small imaginary wavenumbers, which waters' nearly free turns often give, count as real. The terms include the spin's multiplicity and the symmetry number, which for a complex and its clusters is that of its donors on the nearest ideal polyhedron, halved if it's chiral and its ligand isn't. A linear complex has the whole molecule's, if that is larger. Other forms, conformers and orbital degeneracy aren't counted. Solutes are at 1 mol/L, and water is the pure liquid.", "energies": "Final energies are single points by PySCF, in the def2-TZVPD basis with density fitting, in SMD's continuum of water at 25 °C, with SMD18's radii for Br and I and at least 2 Å for each metal. Elements past Kr have def2's scalar-relativistic core potentials, and there is no other relativity, no spin–orbit coupling and no counterpoise correction. The second continuum is C-PCM, with 1.2 times the van der Waals radii (1.32 Å for H, and at least 2.4 Å for metals) and no surface tensions. The values in a vacuum are on the same structures. There most ions with two or more negative charges don't bind their last electrons, which only the basis holds in. CCSD(T) is a composite estimate of its basis limit in a vacuum, with ωB97M-V's solvation energy added: Hartree–Fock in quadruple zeta, MP2's correlation extrapolated from triple and quadruple zeta (both by PySCF), and Psi4's DLPNO-CCSD(T) less its local MP2 in triple zeta, with its normal cut-offs, but for a tight one on pairs and looser ones on triples. The bases are jun-cc-pV(n+d)Z for H, B to F and Al to Cl, cc-pwCVnZ for the d block, and aug-cc-pwCVnZ less its highest diffuse shell for the heavier p block, with core potentials from Cu on. The d block's outer cores and the heavier p block's d shells are correlated, and other cores are frozen. On 14 small reactions of ours, the local approximation was 0.014 eV (0.6% of their mean size) from canonical CCSD(T) on average, and at most 0.04 eV (3%), and bound every complex a little too weakly.", "water": "With outer waters, a water molecule's chemical potential is the step from (H₂O)₁₂ to (H₂O)₁₃, by the means of about 16 searches of each. Without them, it's that of one molecule in the continuum, at 55.34 mol/L.", "properties": "Charges, spins and Wiberg's bond orders are of ωB97M-V's orbitals in SMD, in intrinsic atomic orbitals that are built on the free atoms' Hartree–Fock orbitals. The frontier levels are that calculation's too, where the lowest empty one is often a diffuse state, and the dipole is about the centre of mass.", "tests": "Of 464 species that were searched again with twice the starts, 13 came out over 14 kJ/mol lower with outer waters, which is 2.5 powers of ten in a constant, and 13 as much higher. The largest fall was 25 kJ/mol. Of 925 searches of outer waters on ions that had several, 1 ended over 25 kJ/mol above their middle one, or the lower of two. Such a stray is left out, but wouldn't be noticed in a complex with a ligand, which nearly always has only one. In 189 reactions with no outer waters, ωB97M-V/def2-QZVPPD was 2.9 kJ/mol from the main method on average (4.2% of their free energies' mean size). In 189 reactions with no outer waters, ωB97M-V by Psi4 was 0.9 kJ/mol from the main method on average (1.3% of their free energies' mean size).", "runs": "The runs below include those on rival forms, whose warnings needn't apply to the forms that are used."}, "results": [{"model": "with 12 outer waters", "equation": "[Pb(H₂O)₆]²⁺ + NH₃ ⇌ [Pb(NH₃)(H₂O)₅]²⁺ + H₂O", "known_error": "Against 553 binding constants that were measured, or follow from measured constants, ωB97M-V's values with 12 outer waters were 2.5 powers of ten off on average (50% of their mean size), with a mean error of +1.8. The other methods' average misses were: PBE0-D3(BJ) 3.3, r²SCAN-D4 2.9, CCSD(T) 2.5 (on 131). Between like-charged cases that differ only in the ion or the ligand, the 2741 changes were off by 67% of their measured mean size, and 92% of the 1754 of a power of ten or more had the right sign. Within one oxidation state, the 2708 changes were off by 67% of their measured mean size, and 92% of the 1736 of a power of ten or more had the right sign. The check of ωB97M-V, whose marks were 2 powers of ten, 50% and 85%, was missed. For the 270 with a ligand that we class, like this one, as binding by one donor, the mean error was +0.3, with a standard deviation of 1.9. For the 78 with this case's charges, the mean error was +2.4, with a standard deviation of 1.8. For the 24 with this ion, the mean error was +0.6, with a standard deviation of 2.6. For the 23 with this ligand, the mean error was +1.3, with a standard deviation of 1.1.", "scatter": "Independent searches of one solute's outer waters scatter by about 6 kJ/mol, which here is a standard deviation of about 1.4 in the value.", "log₁₀ K of binding": {"ωB97M-V": 3.7, "PBE0-D3(BJ)": 3.3, "r²SCAN-D4": 3.5}, "agreement": "The 3 methods agree in sign, and span 0.4, or 11% of ωB97M-V's value. They share the structures and the model of the water, whose errors aren't in that spread."}, {"model": "with no outer waters", "equation": "[Pb(H₂O)₆]²⁺ + NH₃ ⇌ [Pb(NH₃)(H₂O)₅]²⁺ + H₂O", "known_error": "Against 553 binding constants that were measured, or follow from measured constants, ωB97M-V's values with no outer waters were 9.3 powers of ten off on average (185% of their mean size), with a mean error of +9.3. The other methods' average misses were: PBE0-D3(BJ) 10.0, r²SCAN-D4 10.1, LC-ωPBE-D3(BJ) 10.4, CCSD(T) 9.1 (on 188). Between like-charged cases that differ only in the ion or the ligand, the 2741 changes were off by 121% of their measured mean size, and 93% of the 1754 of a power of ten or more had the right sign. Within one oxidation state, the 2708 changes were off by 120% of their measured mean size, and 93% of the 1736 of a power of ten or more had the right sign. The check of ωB97M-V, whose marks were 2 powers of ten, 50% and 85%, was missed. For the 270 with a ligand that we class, like this one, as binding by one donor, the mean error was +6.9, with a standard deviation of 5.1. For the 78 with this case's charges, the mean error was +4.3, with a standard deviation of 3.5. For the 24 with this ion, the mean error was +7.2, with a standard deviation of 5.2. For the 23 with this ligand, the mean error was +3.0, with a standard deviation of 1.5.", "log₁₀ K of binding": {"ωB97M-V": 3.5, "PBE0-D3(BJ)": 4.4, "r²SCAN-D4": 3.8, "LC-ωPBE-D3(BJ)": 4.3, "CCSD(T)": 3.6}, "agreement": "The 5 methods agree in sign, and span 0.9, or 26% of ωB97M-V's value. They share the structures and the model of the water, whose errors aren't in that spread.", "in_another_continuum": {"ωB97M-V in C-PCM": 6.2}}], "free_energy's_parts_kJ_per_mol": {"ωB97M-V energy in a vacuum": -56.0, "ωB97M-V SMD solvation": 23.0, "B3LYP-D4 nuclear motion, with spin and symmetry": 13.1, "total with no outer waters": -19.9, "ωB97M-V change to the model with outer waters": -1.5, "total with 12 outer waters": -21.3}, "species": [{"species": "[Pb(H₂O)₆]²⁺", "spin": "singlet", "coordination_number": 6, "shape": "distorted pentagonal pyramidal", "bonds_to_the_centre": [{"donor": "H₂O", "B3LYP-D4_lengths_Å": [2.496, 2.624, 2.641, 2.651, 2.682, 2.748], "ωB97M-V_bond_orders": [0.26, 0.2, 0.2, 0.19, 0.18, 0.15]}], "ωB97M-V_charges_e": {"Pb": 1.35, "H₂O, on average": 0.11}, "most_positive_proton": {"on": "O", "ωB97M-V_charge_e": 0.43, "B3LYP-D4_bond_length_Å": 0.972}, "ωB97M-V_levels_eV": {"highest filled": -10.929, "lowest empty": 0.47}, "ωB97M-V_dipole_D": 7.43, "ωB97M-V_SMD_solvation_energy_kJ_per_mol": -942.1, "CCSD_T1_diagnostic": 0.0107, "B3LYP-D4_zero_point_energy_kJ_per_mol": 370.8, "symmetry_number": 5, "searched": {"relaxations by the learned potential": 264, "constitutions ranked by DFT": 13, "forms that DFT began to relax": 8}, "other_forms": [{"form": "[Pb(H₂O)₅]²⁺", "spin": "singlet", "shape": "square pyramidal", "donors": {"H₂O": 5}, "free_energy_above_it_with_no_outer_waters_kJ_per_mol": {"ωB97M-V": -4.6, "PBE0-D3(BJ)": -6.3, "r²SCAN-D4": -2.1, "LC-ωPBE-D3(BJ)": -7.9}}, {"form": "[Pb(H₂O)₄]²⁺", "spin": "singlet", "shape": "seesaw", "donors": {"H₂O": 4}, "free_energy_above_it_with_no_outer_waters_kJ_per_mol": {"ωB97M-V": -4.3, "PBE0-D3(BJ)": -5.6, "r²SCAN-D4": 0.9, "LC-ωPBE-D3(BJ)": -10.1}}, {"form": "[Pb(H₂O)₃]²⁺", "spin": "singlet", "shape": "trigonal pyramidal", "donors": {"H₂O": 3}, "free_energy_above_it_with_no_outer_waters_kJ_per_mol": {"ωB97M-V": -1.7, "PBE0-D3(BJ)": -2.8, "r²SCAN-D4": 7.3, "LC-ωPBE-D3(BJ)": -9.8}}], "forms_compared_with_outer_waters": {"about": "Each is from its own search, and as DFT left it. Their free energies are by ωB97M-V and the learned potential's vibrations, and are unsure by about 10 kJ/mol. ", "forms": [{"form": "[Pb(H₂O)₆]²⁺", "spin": "singlet", "shape": "pentagonal pyramidal", "donors": {"H₂O": 6}, "free_energy_kJ_per_mol": 0}, {"form": "[Pb(H₂O)₅]²⁺", "spin": "singlet", "shape": "square pyramidal", "donors": {"H₂O": 5}, "free_energy_kJ_per_mol": 2}, {"form": "[Pb(H₂O)₇]²⁺", "spin": "singlet", "shape": "pentagonal bipyramidal", "donors": {"H₂O": 7}, "free_energy_kJ_per_mol": 9}]}, "its_clusters_with_outer_waters": [{"hydrogen_bonds_given_to_the_outer_waters": 11, "hydrogen_bonds_taken_from_them": 6, "ωB97M-V_charge_on_them_e": 0.38, "B3LYP-D4_bonds_to_the_centre_Å": {"H₂O": [2.484, 2.65, 2.679, 2.708, 2.711, 2.745]}, "ωB97M-V_chemical_potential_less_that_with_no_outer_waters_kJ_per_mol": 3.3}, {"its_form_in_this_cluster": {"form": "[Pb(H₂O)₅]²⁺", "spin": "singlet", "shape": "square pyramidal", "donors": {"H₂O": 5}}, "hydrogen_bonds_given_to_the_outer_waters": 10, "hydrogen_bonds_taken_from_them": 4, "ωB97M-V_charge_on_them_e": 0.47, "B3LYP-D4_bonds_to_the_centre_Å": {"H₂O": [2.477, 2.546, 2.612, 2.627, 2.678]}, "ωB97M-V_chemical_potential_less_that_with_no_outer_waters_kJ_per_mol": 5.2}]}, {"species": "NH₃", "spin": "singlet", "most_positive_proton": {"on": "N", "ωB97M-V_charge_e": 0.304, "B3LYP-D4_bond_length_Å": 1.023}, "ωB97M-V_most_negative_donor's_charge_e": -0.91, "ωB97M-V_levels_eV": {"highest filled": -10.225, "lowest empty": 1.528}, "ωB97M-V_dipole_D": 2.06, "ωB97M-V_SMD_solvation_energy_kJ_per_mol": -13.8, "CCSD_T1_diagnostic": 0.0081, "B3LYP-D4_zero_point_energy_kJ_per_mol": 88.7, "symmetry_number": 3, "searched": {"relaxations by the learned potential": 88, "constitutions ranked by DFT": 1, "forms that DFT began to relax": 1}, "its_clusters_with_outer_waters": [{"hydrogen_bonds_given_to_the_outer_waters": 0, "hydrogen_bonds_taken_from_them": 1, "ωB97M-V_charge_on_them_e": -0.11, "ωB97M-V_chemical_potential_less_that_with_no_outer_waters_kJ_per_mol": 13.4}, {"hydrogen_bonds_given_to_the_outer_waters": 0, "hydrogen_bonds_taken_from_them": 1, "ωB97M-V_charge_on_them_e": -0.12, "ωB97M-V_chemical_potential_less_that_with_no_outer_waters_kJ_per_mol": 7.4}, {"hydrogen_bonds_given_to_the_outer_waters": 1, "hydrogen_bonds_taken_from_them": 1, "ωB97M-V_charge_on_them_e": -0.1, "ωB97M-V_chemical_potential_less_that_with_no_outer_waters_kJ_per_mol": 12.0}]}, {"species": "[Pb(NH₃)(H₂O)₅]²⁺", "spin": "singlet", "coordination_number": 6, "shape": "distorted pentagonal pyramidal", "bonds_to_the_centre": [{"donor": "NH₃", "B3LYP-D4_lengths_Å": [2.459], "ωB97M-V_bond_orders": [0.41]}, {"donor": "H₂O", "B3LYP-D4_lengths_Å": [2.622, 2.662, 2.683, 2.722, 2.753], "ωB97M-V_bond_orders": [0.2, 0.18, 0.18, 0.16, 0.15]}], "ωB97M-V_charges_e": {"Pb": 1.28, "NH₃": 0.23, "H₂O, on average": 0.1}, "most_positive_proton": {"on": "O", "ωB97M-V_charge_e": 0.424, "B3LYP-D4_bond_length_Å": 0.971}, "ωB97M-V_levels_eV": {"highest filled": -10.588, "lowest empty": 0.49}, "ωB97M-V_dipole_D": 8.57, "ωB97M-V_SMD_solvation_energy_kJ_per_mol": -902.2, "CCSD_T1_diagnostic": 0.0107, "B3LYP-D4_zero_point_energy_kJ_per_mol": 406.4, "symmetry_number": 5, "searched": {"relaxations by the learned potential": 264, "constitutions ranked by DFT": 11, "forms that DFT began to relax": 7}, "other_forms": [{"form": "[Pb(NH₃)(H₂O)₄]²⁺", "spin": "singlet", "shape": "square pyramidal", "donors": {"NH₃": 1, "H₂O": 4}, "free_energy_above_it_with_no_outer_waters_kJ_per_mol": {"ωB97M-V": -3.9, "PBE0-D3(BJ)": -5.4, "r²SCAN-D4": -1.7, "LC-ωPBE-D3(BJ)": -7.6}}, {"form": "[Pb(NH₃)(H₂O)₃]²⁺", "spin": "singlet", "shape": "seesaw", "donors": {"NH₃": 1, "H₂O": 3}, "free_energy_above_it_with_no_outer_waters_kJ_per_mol": {"ωB97M-V": -8.5, "PBE0-D3(BJ)": -9.8, "r²SCAN-D4": -4.3, "LC-ωPBE-D3(BJ)": -14.0}}], "B3LYP-D4_harmonic_wavenumbers_cm⁻¹": "40i 16 39 45 52 58 66 69 76 78 101 104 123 144 150 165 181 211 229 240 287 291 297 328 339 350 359 375 395 498 534 539 553 1165 1561 1562 1566 1576 1577 1578 1578 3449 3572 3573 3709 3726 3755 3758 3760 3817 3821 3833 3837 3840", "B3LYP-D4_atoms_Å": "Pb 0.000 0.000 0.000; N -0.295 0.387 2.410; H -0.905 -0.324 2.822; H -0.721 1.300 2.589; H 0.595 0.360 2.914; O 2.480 0.910 0.777; O -2.416 1.017 -0.049; O 1.137 -2.195 1.140; O -1.700 -1.924 0.705; O 0.344 2.660 0.053; H -1.041 -2.597 0.950; H 1.606 -2.021 1.972; H -2.415 1.973 0.123; H 3.188 0.607 0.186; H -0.195 3.124 0.713; H -2.985 0.640 0.642; H -2.179 -2.301 -0.050; H 1.240 2.628 0.433; H 1.808 -2.583 0.556; H 2.748 0.609 1.660", "forms_compared_with_outer_waters": {"about": "Each is from its own search, and as DFT left it. Their free energies are by ωB97M-V and the learned potential's vibrations, and are unsure by about 10 kJ/mol. ", "forms": [{"form": "[Pb(NH₃)(H₂O)₅]²⁺", "spin": "singlet", "shape": "pentagonal pyramidal", "donors": {"NH₃": 1, "H₂O": 5}, "free_energy_kJ_per_mol": 0}, {"form": "[Pb(NH₃)(H₂O)₄]²⁺", "spin": "singlet", "shape": "square pyramidal", "donors": {"NH₃": 1, "H₂O": 4}, "free_energy_kJ_per_mol": 18}]}, "its_clusters_with_outer_waters": [{"hydrogen_bonds_given_to_the_outer_waters": 10, "hydrogen_bonds_taken_from_them": 5, "ωB97M-V_charge_on_them_e": 0.37, "B3LYP-D4_bonds_to_the_centre_Å": {"NH₃": [2.453], "H₂O": [2.656, 2.693, 2.695, 2.721, 2.763]}, "ωB97M-V_chemical_potential_less_that_with_no_outer_waters_kJ_per_mol": 4.7}], "the_first_cluster's_B3LYP-D4_atoms_Å": "Pb 0.000 0.000 0.000; N -0.290 0.644 2.349; H -1.104 0.198 2.777; H -0.384 1.655 2.463; H 0.533 0.352 2.879; O 2.399 0.850 0.759; O -2.519 0.941 -0.163; O 1.112 -2.107 1.314; O -1.842 -2.034 0.331; O 0.182 2.631 -0.553; H -1.328 -2.842 0.094; H 0.627 -2.254 2.163; H -2.520 1.906 -0.349; H 2.938 0.884 -0.072; H -0.681 3.101 -0.490; H -2.987 0.866 0.704; H -2.479 -1.872 -0.404; H 0.759 3.037 0.144; H 2.018 -1.860 1.601; H 2.847 0.211 1.362; O 1.486 2.085 -2.874; H 0.975 2.377 -2.078; H 1.662 2.894 -3.378; O 1.812 3.431 1.474; H 2.110 2.494 1.411; H 1.157 3.468 2.207; O 1.892 -0.873 4.770; H 1.079 -1.347 4.476; H 1.598 0.018 5.011; O -0.176 -2.378 3.735; H -0.237 -3.270 4.108; H -1.105 -2.105 3.532; O -2.738 3.407 2.503; H -3.397 3.951 2.962; H -3.087 2.484 2.535; O 3.364 -1.022 2.496; H 2.929 -0.936 3.384; H 4.279 -1.299 2.655; O 3.653 0.955 -1.654; H 2.929 1.402 -2.163; H 4.407 1.562 -1.697; O -2.646 -1.610 2.846; H -3.323 -2.246 3.122; H -2.424 -1.843 1.902; O -3.728 0.839 2.307; H -4.696 0.788 2.304; H -3.409 -0.047 2.614; O -0.157 3.763 3.405; H -0.087 3.369 4.287; H -1.100 3.639 3.138; O -3.461 -1.097 -1.687; H -4.421 -1.198 -1.601; H -3.246 -0.241 -1.242; O -0.019 -4.012 -0.259; H 0.572 -3.453 0.299; H -0.077 -4.863 0.201; O -2.315 3.689 -0.185; H -2.535 3.747 0.778; H -2.815 4.386 -0.634"}], "run_times": ["a search by a learned potential (OrbMol-v2, with a cheap continuum), with single points by B3LYP-D4 in C-PCM water in PySCF, 4 runs (3 to 25 atoms): 18 to 259 s each on 8 vCPUs (AMD EPYC, Intel Xeon).", "relaxation of the likeliest forms by B3LYP-D4 in C-PCM water, in PySCF, 5 runs (13 to 23 atoms): 150 to 414 s each on 8 vCPUs (AMD EPYC).", "a search by a learned potential (OrbMol-v2, with a cheap continuum), with single points and forces by B3LYP-D4 in C-PCM water in PySCF, 2 runs (22 to 23 atoms): 289 to 365 s each on 8 vCPUs (AMD EPYC).", "relaxation of the likeliest forms by B3LYP-D4 in C-PCM water, in PySCF, 2 runs (3 to 4 atoms): 17 to 23 s each on 4 vCPUs (AMD EPYC).", "vibrations by B3LYP-D4 in C-PCM water, in PySCF, 6 runs (3 to 14 atoms): 5 to 364 s each on 4 vCPUs (AMD EPYC, Intel Xeon).", "def2-TZVPD single points in PySCF, in four functionals in SMD water, and in ωB97M-V also in C-PCM and a vacuum, 13 runs (3 to 22 atoms): 11 to 510 s each on 4 vCPUs (AMD EPYC, Intel Xeon).", "vibrations by B3LYP-D4 in C-PCM water, in PySCF, 4 runs (16 to 20 atoms): 172 to 270 s each on 16 vCPUs (AMD EPYC, Intel Xeon).", "a search for forms with more bound waters by a learned potential (OrbMol-v2, with a cheap continuum), with single points by B3LYP-D4 in C-PCM water in PySCF, 2 runs (22 to 23 atoms): 63 to 85 s each on 8 vCPUs (AMD EPYC, Intel Xeon).", "a search of outer waters by a learned potential (OrbMol-v2, with a cheap continuum), 12 runs (40 to 59 atoms): 512 to 1,205 s each on 32 vCPUs (AMD EPYC, Intel Xeon).", "relaxation with outer waters by B3LYP-D4 in C-PCM water, in PySCF, 12 runs (40 to 59 atoms): 252 to 1,515 s each on 16 vCPUs (AMD EPYC, Intel Xeon).", "def2-TZVPD single points in PySCF, in three functionals in SMD water, 6 runs (50 to 56 atoms): 645 to 1,141 s each on 16 vCPUs (AMD EPYC, Intel Xeon).", "def2-TZVPD single points in PySCF, in three functionals in SMD water, 3 runs (58 to 59 atoms): 743 to 877 s each on 32 vCPUs (AMD EPYC, Intel Xeon).", "vibrations with outer waters by B3LYP-D4 in C-PCM water, in PySCF, 10 runs (40 to 59 atoms): 763 to 2,159 s each on 32 vCPUs (AMD EPYC, Intel Xeon).", "def2-TZVPD single points in PySCF, in three functionals in SMD water, 3 runs (40 atoms): 663 to 699 s each on 8 vCPUs (AMD EPYC)."]}